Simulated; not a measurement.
{"material": "amorphous Sb₃₀As₁₈Ge₇Se₄₅", "family": "infrared chalcogenide glasses", "design": {"base": "Se", "second": "Ge", "second_percent": 7, "third": "Sb", "third_percent": 30, "fourth": "As", "fourth_percent": 18}, "nominal_atomic_percent": {"As": 18.0, "Ge": 7.0, "Sb": 30.0, "Se": 45.0}, "method": "One cell of this glass, which learned potentials quenched from the melt and DFT then relaxed. One cell's values scatter about the glass's. The melts were cooled under a load, which was chosen to bring six trial glasses near their measured densities. So fast a quench leaves more disorder than a real glass has, and the composition may really crystallise or unmix. VASP then calculated the cells in r²SCAN+rVV10 at one k-point, without spin. A cell counts as relaxed if no force is over 0.15 eV/Å. A learned potential proposes how the ions follow a strain or a field, and directions in which it slides are pinned. That can leave one cell's modulus a fifth too high. The moduli are Voigt's averages, an upper bound. Neighbours are counted within 0.4 Å of the sum of their covalent radii but not across four-membered rings, and their means are over the atoms. The mean bond length averages each kind of bond's median. The formation energy is from the elements' crystals and molecules, whose runs had their own cutoff and k-meshes, with no correction. The electrons' responses are plain r²SCAN's. The spectrum is of independent electrons on a finer mesh, with the empty bands raised by HSE06's shift. Tauc's line is fitted where α is 100,000 to 400,000 per cm. The index is at 1550 nm, from that spectrum alone. The index leaves out the defects' absorption, below the Tauc gap or under 0.25 eV in r²SCAN. A nearly gapless cell's index can be a fifth from the others'.", "check_against_measurements": {"summary": "Against measurements on chalcogenide films and glasses, this method's mean error, and its root-mean-square error in a change, were: density 3% low and 4% (32 cases, and 1 with no value); Young's modulus 14% low and 20% (32 cases); index 7% high and 11% (18 cases); dielectric constant κ 4% high and 24% (8 cases, and 2 with no value); Tauc gap 22% low and 29% (27 cases). Over amorphous materials of all sorts, they were 1% high and 2% for 50 bond lengths, and 1% high and 13% for 53 coordination numbers. Between like materials the Tauc gap did no better than predicting no change. There were too few cases to judge dielectric constant κ. No formation energy or thermal conductivity was compared.", "properties": {"density": {"bar": "met", "least_change_taken_as_resolved": "10%"}, "Young's modulus": {"bar": "missed, with an error in a change of 20%, against a bar of 13% and 44% for predicting no change", "least_change_taken_as_resolved": "22%"}, "refractive index": {"bar": "missed, with an error in a change of 11%, against a bar of 3.5% and 22% for predicting no change", "least_change_taken_as_resolved": "13%"}, "mean bond length": {"bar": "missed, with an error in a change of 2.7% among films, against a bar of 2% and 22% for predicting no change", "least_change_taken_as_resolved": "4%"}, "mean coordination number": {"bar": "missed, with an error in a change of 13% (15% among films), against a bar of 10% and 69% for predicting no change", "least_change_taken_as_resolved": "17%"}}, "failed": {"Tauc gap, between like materials": "an error in a change of 29%, against a bar of 9% and 24% for predicting no change"}}, "atoms_in_the_cell": {"As": 18, "Ge": 7, "Sb": 30, "Se": 45}, "density_g_per_cm3": 5.095, "youngs_modulus_gpa": 22.777, "mean_coordination": 2.68, "mean_bond_length_angstrom": 2.585, "formation_energy_ev_per_atom": -0.09, "static_dielectric_constant": 22.301, "refractive_index": 3.595, "tauc_gap_ev": 0.99, "bulk_modulus_gpa": 18.937, "shear_modulus_gpa": 8.764, "electronic_dielectric_constant": 11.561, "hse06_gap_between_levels_at_gamma_ev": 0.947, "failures": [], "structure_from_the_learned_potential": {"cubic_cell_side_angstrom": 14.284, "positions_angstrom": {"As": [[5.931, 12.121, 2.75], [10.383, 0.274, 6.328], [0.042, 5.54, 1.244], [6.686, 1.174, 5.894], [8.122, 3.92, 8.0], [11.835, 13.08, 2.863], [4.116, 10.357, 2.455], [3.663, 10.616, 4.876], [4.764, 12.873, 4.808], [10.18, 11.397, 12.033], [12.022, 12.818, 6.794], [0.788, 7.287, 9.752], [6.853, 0.61, 8.277], [3.294, 0.762, 8.748], [9.962, 11.735, 0.229], [7.845, 12.995, 14.147], [8.433, 13.184, 11.723], [8.857, 9.542, 0.701]], "Ge": [[14.12, 12.873, 10.955], [9.479, 4.007, 0.786], [0.657, 10.804, 8.84], [4.139, 10.163, 10.067], [2.72, 12.244, 1.749], [7.185, 10.521, 4.124], [13.357, 13.353, 4.777]], "Sb": [[0.836, 2.056, 9.993], [4.07, 6.8, 4.169], [4.961, 13.011, 8.093], [3.676, 4.396, 1.179], [5.005, 2.59, 9.675], [3.022, 2.242, 6.486], [3.461, 0.941, 13.993], [12.509, 1.968, 7.013], [10.036, 1.097, 12.126], [10.566, 5.129, 7.979], [7.05, 3.738, 3.383], [10.838, 10.49, 6.219], [2.666, 5.758, 8.451], [2.73, 14.187, 3.588], [13.2, 9.803, 3.068], [6.522, 10.653, 14.202], [0.206, 6.209, 3.856], [6.486, 3.247, 13.175], [13.212, 13.514, 0.604], [5.922, 7.818, 11.564], [7.319, 6.378, 7.255], [0.265, 5.604, 11.759], [11.225, 8.692, 10.117], [11.895, 6.66, 1.084], [12.769, 2.752, 2.551], [12.934, 7.292, 8.163], [1.153, 7.78, 0.33], [8.429, 13.906, 4.493], [9.3, 13.832, 8.676], [10.34, 5.111, 11.806]], "Se": [[0.306, 1.313, 1.411], [12.409, 9.232, 0.69], [13.15, 3.699, 10.686], [6.041, 5.378, 1.586], [2.709, 3.577, 10.968], [12.304, 6.897, 12.538], [5.625, 9.314, 5.49], [8.483, 2.829, 5.917], [9.68, 6.932, 6.34], [9.472, 4.684, 3.03], [2.611, 7.273, 6.252], [9.76, 10.199, 8.555], [0.817, 0.355, 12.148], [4.636, 1.347, 1.994], [5.512, 0.958, 12.365], [9.225, 6.941, 10.235], [8.224, 11.738, 5.969], [0.474, 13.15, 8.67], [11.758, 13.122, 11.269], [8.186, 2.918, 11.285], [7.527, 9.831, 11.958], [3.605, 8.975, 12.037], [4.934, 3.81, 7.253], [0.325, 10.531, 11.185], [10.859, 0.985, 2.804], [8.692, 5.803, 13.7], [12.101, 7.461, 3.893], [11.734, 4.08, 5.849], [2.91, 4.477, 3.678], [10.537, 1.65, 9.581], [2.765, 10.082, 8.139], [1.304, 8.551, 2.992], [0.533, 11.461, 1.072], [8.018, 2.117, 0.692], [3.563, 6.932, 0.388], [1.133, 3.869, 7.406], [14.024, 1.406, 4.969], [3.681, 12.658, 13.906], [4.859, 12.323, 10.622], [8.966, 9.322, 3.14], [11.657, 3.482, 0.089], [6.603, 6.055, 4.751], [5.74, 8.664, 9.123], [13.582, 9.68, 7.167], [1.08, 12.189, 4.973]]}}, "structure_relaxed_by_dft": {"cubic_cell_side_angstrom": 14.349, "positions_angstrom": {"As": [[6.238, 12.438, 2.892], [10.526, 0.263, 6.325], [0.0, 5.731, 1.215], [6.734, 1.177, 5.765], [8.214, 3.853, 7.998], [11.953, 13.197, 2.926], [4.047, 10.225, 2.454], [3.673, 10.657, 4.814], [4.797, 12.918, 4.818], [10.23, 11.487, 12.355], [12.13, 12.816, 6.813], [0.871, 7.357, 9.888], [6.907, 0.631, 8.161], [3.251, 0.723, 8.779], [9.897, 12.014, 0.44], [7.703, 13.112, 14.194], [8.493, 13.241, 11.837], [8.917, 9.732, 0.755]], "Ge": [[14.167, 12.972, 11.09], [9.57, 3.991, 0.772], [0.634, 10.884, 8.909], [4.211, 10.232, 10.05], [2.8, 12.177, 1.754], [7.203, 10.557, 4.13], [13.488, 13.439, 4.84]], "Sb": [[0.699, 2.193, 10.074], [4.056, 6.84, 4.224], [4.975, 13.126, 8.047], [3.697, 4.498, 1.117], [4.942, 2.583, 9.694], [2.929, 2.254, 6.534], [3.551, 0.863, 14.111], [12.563, 1.891, 7.215], [10.119, 1.077, 12.208], [10.673, 5.115, 8.001], [7.075, 3.781, 3.356], [10.845, 10.533, 6.189], [2.737, 5.743, 8.577], [2.796, 14.194, 3.537], [13.294, 9.859, 3.031], [6.483, 10.692, 14.311], [0.091, 6.342, 3.847], [6.546, 3.2, 13.23], [13.29, 13.664, 0.654], [5.889, 7.826, 11.61], [7.404, 6.338, 7.299], [0.345, 5.77, 12.014], [11.176, 8.694, 10.179], [11.893, 6.805, 1.058], [12.85, 2.783, 2.599], [13.068, 7.326, 8.318], [1.093, 7.759, 14.23], [8.281, 13.871, 4.253], [9.32, 13.852, 8.6], [10.462, 5.063, 11.81]], "Se": [[0.346, 1.38, 1.437], [12.504, 9.32, 0.601], [13.039, 3.71, 10.544], [6.087, 5.436, 1.563], [2.746, 3.602, 11.036], [12.335, 6.896, 12.537], [5.642, 9.395, 5.53], [8.574, 2.839, 5.87], [9.74, 6.905, 6.332], [9.519, 4.703, 3.011], [2.721, 7.273, 6.377], [9.857, 10.284, 8.582], [0.77, 0.397, 12.283], [4.826, 1.191, 2.003], [5.556, 0.908, 12.424], [9.229, 6.863, 10.254], [8.384, 11.804, 5.943], [0.415, 13.24, 8.784], [11.754, 13.121, 11.324], [8.232, 2.817, 11.33], [7.516, 9.806, 12.082], [3.644, 9.108, 12.061], [4.851, 3.824, 7.281], [0.274, 10.598, 11.251], [10.942, 1.019, 2.895], [8.78, 5.754, 13.708], [12.039, 7.554, 3.811], [11.842, 4.01, 5.953], [2.865, 4.556, 3.617], [10.553, 1.556, 9.627], [2.749, 10.176, 8.183], [1.241, 8.649, 3.327], [0.534, 11.571, 1.051], [8.1, 2.099, 0.697], [3.536, 6.979, 0.359], [1.109, 3.936, 7.558], [14.088, 1.431, 5.094], [3.669, 12.634, 13.93], [5.042, 12.378, 10.557], [8.888, 9.225, 3.143], [11.749, 3.474, 0.098], [6.597, 6.047, 4.81], [5.747, 8.631, 9.138], [13.694, 9.69, 7.234], [1.166, 12.303, 5.035]]}}, "run_times": ["melt and quench on a learned NEP in LAMMPS, and an anneal on PET-MAD-S 1.6, 6 runs (100 atoms): 1,129 to 1,522 s each on 4 vCPUs (AMD EPYC).", "r²SCAN+rVV10 relaxation in VASP, 6 runs (100 atoms): 664 to 2,199 s each on 16 vCPUs (AMD EPYC).", "r²SCAN response to a field in VASP, 3 runs (100 atoms): 2,315 to 3,034 s each on 16 vCPUs (AMD EPYC).", "r²SCAN+rVV10 force constants in VASP, 3 runs (100 atoms): 600 to 1,063 s each on 16 vCPUs (AMD EPYC).", "r²SCAN+rVV10 elastic constants in VASP, 6 runs (100 atoms): 893 to 3,780 s each on 16 vCPUs (AMD EPYC, Intel Xeon).", "HSE06 levels in VASP, 4 runs (100 atoms): 156 to 261 s each on 16 vCPUs (AMD EPYC).", "r²SCAN optical spectrum in VASP, 4 runs (100 atoms): 608 to 885 s each on 16 vCPUs (AMD EPYC).", "r²SCAN response to a field in VASP, with no result: 13,025 s on 16 vCPUs (AMD EPYC)."]}